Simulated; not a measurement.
{"formula": "K4CdV5O15Cl", "space_group": "P4", "property": "large polarons", "method": {"name": "r²SCAN, by Fröhlich's model and Feynman's solution of it, from the band masses, the Born charges and the vibrations at Γ", "program": "dft", "known_error": "In our tests on six simple semiconductors and halides, the electrons' coupling lay within 20% of the value that follows from measurements in five (listed by Devreese, arXiv:cond-mat/0004497) and was half of it in CuCl (whose measured phonon we took from memory), and holes, edges of d or f bands and compounds of Pb, Bi or Po weren't tested."}, "notes": ["Masses are in electron masses, at the polar phonons' energy from each band edge, and α is the Fröhlich coupling. The model leaves out short-range forces, which can trap a carrier whatever its α.", "The remaining notes are on the crystal's structure and ground state.", "In our tests on thirteen oxides of pentavalent V, the gap in r²SCAN was from 13% narrower than the measured one to 30% wider, and more often wider."], "structure": {"cell": {"a": 9.086, "c": 5.341}, "sites": [["K", "4d", 0.1647, 0.3258, 0], ["Cd", "1a", 0, 0, 0.4142], ["V", "1b", 0.5, 0.5, 0.4506], ["V", "4d", 0.1441, 0.6158, 0.4774], ["O", "1b", 0.5, 0.5, 0.7472], ["O", "2c", 0, 0.5, 0.3564], ["O", "4d", 0.1239, 0.7879, 0.3736], ["O", "4d", 0.1435, 0.6124, 0.7836], ["O", "4d", 0.3074, 0.543, 0.3558], ["Cl", "1a", 0, 0, 0.899]], "relaxed_in": "r²SCAN", "starting_structure": "a measured one from the Crystallography Open Database"}, "values": {"electron_frohlich_coupling": 14.5, "electron_polaron_binding_meV": null, "electron_polaron_mass_m_e": null, "hole_frohlich_coupling": 12.3, "hole_polaron_binding_meV": null, "hole_polaron_mass_m_e": null, "mean_longitudinal_polar_phonon_meV": 36}, "ground_state": {"method": "r²SCAN", "program": "dft", "energy_above_hull_meV_per_atom": 0, "magnetic_order": "none"}, "notes_on_the_results": {"notes": ["ε∞ is 3.31 and ε₀ is 15.0, and 1/ε∞ − 1/ε₀, as a mean over directions, is 0.232. The longitudinal polar modes that screen most lie between 6 and 120 meV. One mean stands for them only roughly.", "Electrons, at Z: the conductivity mass is 7.6, and α uses ⟨√m⟩² = 7.6. Summed over the polar modes, α is 14.49, and with a mean phonon of 35 meV the length √(ħ/2mω) is 3.8 Å. The polaron is bound by 868 meV, and its mass is 8500. With the band's anisotropy, the coupling adds to the polaron's mass, to first order, as α = 18.58 would in a round band. By direction and band, the masses run from about 3.6 to 60 or more, so one mass stands for them only roughly. The polaron's binding and mass count as no value, since so strongly coupled a carrier may well trap itself and hop, which a large polaron's model doesn't describe. Many carriers would lie further from the edge than the band was followed, so the conductivity mass and the polaron's mass are rough.", "Holes, at A: the conductivity mass is 4.5, and α uses ⟨√m⟩² = 5.7, over 2 bands. Summed over the polar modes, α is 12.26, and with a mean phonon of 36 meV the length √(ħ/2mω) is 4.3 Å. The polaron is bound by 683 meV, and its mass is 1500. The bands' mixing, which is left out, would make the polaron heavier. By direction and band, the masses run from about 0.98 to 27 or more, so one mass stands for them only roughly. The polaron's binding and mass count as no value, since so strongly coupled a carrier may well trap itself and hop, which a large polaron's model doesn't describe. At Z the valence bands are within 0.05 eV of this edge, which a parabola with that conductivity mass wouldn't be, so the holes' values are rough.", "Each band within 0.12 eV of an edge is calculated out to 0.4 Å⁻¹ from it, and interpolated smoothly between the calculated directions. The conductivity mass is from the carriers' mean squared speed in those bands, by Boltzmann's weights. Their kT is set to two fifths of the phonons' energy, so that a parabolic band's current would be carried at that energy.", "For the coupling and the range of masses, a band is taken as a parabola in each direction, which understates α and the polaron's mass where it flattens further out. Where it doesn't reach the phonons' energy, the parabola is fitted where it comes nearest to that, and is rough. In the coupling, a split-off band counts by its Boltzmann factor at 300 K, or is left out if it's over 0.04 eV away and flat in some direction. A polaron's mass is the conductivity mass times the factor that Feynman's whole solution gives for the ellipsoid that best fits its band."]}, "run_times": {"this_property": ["r²SCAN DFPT Γ-point phonons, permittivity and Born charges with their ground state (26 atoms, 45 k-points, further k-points of its own for the field's response): 2.2 min on 16 vCPUs (Intel Xeon).", "r²SCAN single point with band energies, 2 runs (26 atoms, 24 k-points, bands at 49 k-points): 22 to 32 s each on 16 vCPUs (Intel Xeon).", "r²SCAN single point with band energies, 4 runs (26 atoms, 24 k-points, bands at 5 k-points): 13 to 28 s each on 4 vCPUs (Intel Xeon), summing to 90 s.", "Together these used 56 vCPU-minutes."]}}